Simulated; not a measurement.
{"formula": "Mg6SnO8", "space_group": "Fm-3m", "property": "point defect", "of": {"defect": "Cl on O's site", "site": ["O", "24e", 0.2391, 0, 0]}, "method": {"name": "HSE06 supercell at one k-point, with the atoms held where r²SCAN left them after a search in PBEsol, and corrected for its size", "program": "VASP 6.6.1, with our DFT code for the band gap and the permittivities, and pydefect 0.10.1 for the correction"}, "notes": ["VASP then ran HSE06 on three of the defect's structures and on the perfect cell, with the atoms held. Those are the states that were stable in r²SCAN or might become so, and the hybrid hasn't tested any other charge. The valence-band top is the perfect cell's highest level, moved by r²SCAN's step from its k-point to the true top, and the gap of 5.6 eV is HSE06's by our DFT code. These values leave out spin–orbit coupling, which hardly changes the ground state's gap.", "Only the nearest neighbours are listed, so longer bonds may be left out.", "The remaining notes are on the crystal's structure and ground state.", "The gap in r²SCAN is typically 20 to 30% too narrow, by our tests."], "caution": "Some of these results are doubtful; see the notes after them.", "structure": {"cell": {"a": 8.537}, "sites": [["Mg", "24d", 0, 0.25, 0.25], ["Sn", "4a", 0, 0, 0], ["O", "8c", 0.25, 0.25, 0.25], ["O", "24e", 0.2391, 0, 0]], "relaxed_in": "r²SCAN", "starting_structure": "a guess, made by putting other elements into a known structure and scaling its cell"}, "values": {"host_band_gap_eV": 5.57, "stable_charges": null, "transition_levels": [{"charges": "+1/-1", "above_valence_band_eV": null, "below_conduction_band_eV": null}]}, "ground_state": {"method": "r²SCAN", "program": "our DFT code", "energy_above_hull_meV_per_atom": 64, "magnetic_order": "none"}, "notes_on_the_results": {"notes": ["The perfect crystal gains by a distortion that a defect or a carrier set off in another calculation, so it is probably unstable at 0 K, and these numbers are for the undistorted form.", "Charges from +1 to −1 were calculated, in a supercell of 90 atoms whose images lie 10.5 Å apart. There, at one mean-value k-point, away from Γ, VASP relaxed eleven defect structures with PBEsol, and then, with r²SCAN, the best at each charge that the defect held. A relaxation stops, often at its first step in the second functional, once it is predicted to gain under 4 meV more in the first or 8 meV in the second, and that gain is counted. One that runs out of steps may have up to 50 meV left. The size correction (after Kumagai and Oba) uses a static permittivity of 9.7. Of two sites it is on the one that is lowest at a charge of +1, by 0.90 eV in PBEsol. Its other charges were started only there, and on another site its levels may differ.", "As the Fermi level rises through the gap, the defect's charge seems to go from +1 to −1. (+1/−1) isn't settled: at a charge of 0, the study in r²SCAN, with self-interaction taken out, traps its electron, and the hybrid binds it less than that study does, and by under 0.6 eV if at all, on a structure from that study. Whatever that state's energy, the charges +1 and −1 cross 5.05 eV above the valence-band top and 0.53 eV below the conduction-band bottom, so the donor level is at least that deep. The charge of −1 may not be stable at all, since the state at a charge of 0 may lie lower.", "Counting from the valence-band top, the study from r²SCAN's energies, in the same gap, has (+1/0) at 4.24 eV. That study's energy at a charge of 0 isn't plain r²SCAN's, whose self-interaction tends to spread a carrier. The trapped electron's energy is taken from its orbital, as calculated in the same structure without that carrier. Not all of that study's levels are settled.", "At a charge of +1, it has 4 Mg at 2.42 Å, 1 Sn at 2.58 Å and 4 O at 2.84 Å, where O had 1 Sn at 2.04 Å and 4 Mg at 2.14 Å, and lies 0.5 Å off the site. At a charge of −1, it has 4 Mg at 2.52 Å, 4 O at 2.61 Å and 1 Sn at 2.99 Å, where O had 1 Sn at 2.04 Å and 4 Mg at 2.14 Å, and lies 1.1 Å off the site.", "With self-interaction taken out, the study in r²SCAN traps an electron 1.33 eV from the conduction-band bottom, at a charge of 0. Methods can differ by half an eV or more on such a carrier, even on one structure.", "These further numbers aren't settled. A state at a charge of 0 isn't counted, since a carrier is bound less than in r²SCAN with its self-interaction taken out. If it is counted, then by HSE06's own states, at +1, 0 and −1, the metastable (+1/0) lies 0.45 eV below the conduction-band bottom.", "No starting structure put a second electron into the first one's distortion, so a state with two may lie lower than any here, which would deepen its level or add one.", "HSE06 often makes so wide a gap too narrow, by a few tenths of an eV or, in the widest, by over 2 eV, so levels may lie further from one edge or both than is given, and one just inside the true gap may be missed."], "on_the_method": {"known_error": "Twenty donors' levels were 0.13 eV from measured ones on average, but the eight deeper than 0.1 eV were 0.3 off and the worst 1.2."}}, "run_times": {"this_property": ["Our DFT code, HSE06 single point with band energies (15 atoms, 3×3×3 k-mesh, bands at 1 k-point): 12 s on 16 vCPUs (AMD EPYC).", "Our DFT code, r²SCAN single point with band energies (15 atoms, 5×5×5 k-mesh, bands at 4 k-points): 4 s on 4 vCPUs (AMD EPYC).", "Our DFT code, r²SCAN DFPT Γ-point phonons, permittivity and Born charges with their ground state (15 atoms, 4×4×4 k-mesh, further k-points of its own for the field's response): 16 s on 16 vCPUs (AMD EPYC).", "pydefect, finite-size charge corrections, 16 runs: 2 to 3 s each on 4 vCPUs (AMD EPYC), summing to 41 s.", "Its runs, timed or not, include those on the perfect crystal, and the semilocal search for the defect's structures."]}}